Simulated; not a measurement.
{"formula": "AuO", "space_group": "P2_1/c", "property": "infrared spectrum", "method": {"name": "r²SCAN, from the harmonic vibrations at Γ and the Born charges", "program": "dft", "known_error": "In our tests of r²SCAN on 200 measured infrared and Raman lines of 41 crystals, half of the frequencies were within 1.6% and nine in ten within 7%, soft ones worst, but no intensity was compared with a measurement."}, "notes": ["By symmetry, the optical modes are 3Ag + 3Bg, seen in Raman spectra alone; and 8Au + 7Bu, seen in infrared spectra alone.", "Only a few kinds of bond are examined in naming a mode's motion, so it may also stretch others.", "The lines are at their harmonic, transverse frequencies. Stability away from Γ wasn't calculated. Intensities are areas, averaged over directions and for a mole of the formula as it's written. A relative one has the largest as 100, and is null where symmetry forbids the line. Brackets give the direction of the field that is absorbed. Only the main shares of the kinetic energy are given.", "The values leave out spin–orbit coupling."], "caution": "The crystal's structure or ground state is in some doubt; see the notes after the results.", "values": {"infrared_active_lines": 15, "strongest_line_cm-1": 634, "its_intensity_km_per_mol": 277, "total_intensity_km_per_mol": 578, "highest_polar_longitudinal_frequency_cm-1": 666, "lines": [{"frequency_cm-1": 58, "symmetry": "Bu (⊥ b)", "relative_intensity": 0, "raman_active": false, "kinetic_energy": "Au 98%"}, {"frequency_cm-1": 66, "symmetry": "Au (∥ b)", "relative_intensity": 0, "raman_active": false, "kinetic_energy": "Au 99%"}, {"frequency_cm-1": 77, "symmetry": "Au (∥ b)", "relative_intensity": 0, "raman_active": false, "kinetic_energy": "Au 99%"}, {"frequency_cm-1": 102, "symmetry": "Bu (⊥ b)", "relative_intensity": 0, "raman_active": false, "kinetic_energy": "Au 97%"}, {"frequency_cm-1": 128, "symmetry": "Au (∥ b)", "relative_intensity": 0, "raman_active": false, "kinetic_energy": "Au 97%"}, {"frequency_cm-1": 143, "symmetry": "Bu (⊥ b)", "relative_intensity": 0, "raman_active": false, "kinetic_energy": "Au 100%"}, {"frequency_cm-1": 154, "symmetry": "Au (∥ b)", "relative_intensity": 0, "raman_active": false, "kinetic_energy": "Au 96%"}, {"frequency_cm-1": 194, "symmetry": "Bu (⊥ b)", "relative_intensity": 0, "raman_active": false, "kinetic_energy": "Au 90%"}, {"frequency_cm-1": 224, "symmetry": "Au (∥ b)", "relative_intensity": 0, "raman_active": false, "kinetic_energy": "Au 95%"}, {"frequency_cm-1": 231, "symmetry": "Ag", "relative_intensity": null, "raman_active": true, "kinetic_energy": "O 100%"}, {"frequency_cm-1": 302, "symmetry": "Bg", "relative_intensity": null, "raman_active": true, "kinetic_energy": "O 100%"}, {"frequency_cm-1": 393, "symmetry": "Bu (⊥ b)", "relative_intensity": 1, "raman_active": false, "kinetic_energy": "O 87%"}, {"frequency_cm-1": 404, "symmetry": "Au (∥ b)", "relative_intensity": 6, "raman_active": false, "kinetic_energy": "O 90%"}, {"frequency_cm-1": 531, "symmetry": "Bg", "relative_intensity": null, "raman_active": true, "kinetic_energy": "O 100%", "motion": "stretches Au–O"}, {"frequency_cm-1": 551, "symmetry": "Ag", "relative_intensity": null, "raman_active": true, "kinetic_energy": "O 100%", "motion": "stretches Au–O"}, {"frequency_cm-1": 577, "symmetry": "Ag", "relative_intensity": null, "raman_active": true, "kinetic_energy": "O 100%", "motion": "stretches Au–O"}, {"frequency_cm-1": 583, "symmetry": "Bg", "relative_intensity": null, "raman_active": true, "kinetic_energy": "O 100%", "motion": "stretches Au–O"}, {"frequency_cm-1": 620, "symmetry": "Au (∥ b)", "relative_intensity": 3, "raman_active": false, "kinetic_energy": "O 96%", "motion": "stretches Au–O"}, {"frequency_cm-1": 634, "symmetry": "Bu (⊥ b)", "relative_intensity": 100, "raman_active": false, "kinetic_energy": "O 90%", "motion": "stretches Au–O"}, {"frequency_cm-1": 637, "symmetry": "Au (∥ b)", "relative_intensity": 47, "raman_active": false, "kinetic_energy": "O 94%", "motion": "stretches Au–O"}, {"frequency_cm-1": 638, "symmetry": "Bu (⊥ b)", "relative_intensity": 50, "raman_active": false, "kinetic_energy": "O 92%", "motion": "stretches Au–O"}]}, "structure": {"cell": {"a": 5.898, "b": 3.783, "c": 5.64, "beta": 110.34}, "sites": [["Au", "2a", 0, 0, 0], ["Au", "2d", 0.5, 0, 0.5], ["O", "4e", 0.1942, 0.2269, 0.809]], "relaxed_in": "r²SCAN", "starting_structure": "a calculated one from the Open Quantum Materials Database"}, "ground_state": {"method": "r²SCAN", "program": "dft", "energy_above_hull_meV_per_atom": 11, "magnetic_order": "none"}, "notes_on_the_results": {"notes": ["The Born charges, as means over directions and each element's atoms, are 1.41 for Au and −1.41 for O. A line's dipole needn't follow from the mean Born charges, since their principal values run from −0.09 to 3.90 for Au and from −2.62 to −0.48 for O.", "The remaining notes are on the crystal's structure and ground state.", "Another structure of this formula, one from OQMD in space group C2/c, lies 7 meV per atom below the crystal.", "In r²SCAN, a gap as narrow as this crystal's is often half the real one, or less."]}, "run_times": {"this_property": ["r²SCAN DFPT Γ-point phonons, permittivity and Born charges with their ground state (8 atoms, 336 k-points, further k-points of its own for the field's response): 3.1 min on 16 vCPUs (Intel Xeon)."]}}